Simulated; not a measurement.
{"formula": "CsSi2BO6", "space_group": "I4_1/acd", "property": "effective masses", "method": {"name": "r²SCAN without spin–orbit coupling or phonons, as the bare bands' conductivity masses, averaged over each edge's carriers at 300 K", "program": "The DFT code and BoltzTraP2 26.3.1", "known_error": "We have no test on bands as narrow as its holes', whose masses depend strongly on the functional, and whose real carriers often hop as small polarons, while in our tests the electrons' masses of 12 semiconductors were 8% off HSE06's."}, "notes": ["A carrier's mass is the harmonic mean over directions.", "The distance to the next band is the least at one k-point, among the states within 0.1 eV of the edge.", "A density-of-states mass gives the effective density of states at 300 K, and can lie under the conductivity mass where a band isn't parabolic.", "The remaining notes are on the crystal's structure and ground state.", "The gap in r²SCAN is typically 20 to 30% too narrow, by our tests."], "structure": {"origin_choice": 2, "cell": {"a": 13.067, "c": 12.917}, "sites": [["Cs", "16f", 0.1234, 0.3734, 0.125], ["Si", "32g", 0.0912, 0.1155, 0.3367], ["B", "16f", 0.3352, 0.5852, 0.125], ["O", "32g", 0.0313, 0.1117, 0.8606], ["O", "32g", 0.1023, 0.1189, 0.2134], ["O", "32g", 0.1487, 0.0239, 0.396]], "relaxed_in": "r²SCAN", "starting_structure": "a measured one from the Crystallography Open Database"}, "values": {"electron_mass_mₑ": 0.48, "electron_density_of_states_mass_mₑ": 0.47, "effective_density_of_conduction_states_at_300_K_per_cm3": 8.1e+18, "conduction_bottom_at": "Γ", "distance_to_the_next_conduction_band_eV": 1.32, "hole_mass_mₑ": 4.9, "hole_masses_by_direction_mₑ": {"in the ab plane": 5.5, "along c": 4.0}, "hole_density_of_states_mass_mₑ": 3.5, "effective_density_of_valence_states_at_300_K_per_cm3": 1.7e+20, "valence_top_at": "Γ", "distance_to_the_next_valence_band_eV": 0.0}, "ground_state": {"method": "r²SCAN", "program": "dft", "energy_above_hull_meV_per_atom": 0, "magnetic_order": "none"}, "run_times": {"this_property": ["r²SCAN single point with band energies, 5 runs (80 atoms, 2×2×2 k-mesh): from 19 s (bands at 13 k-points) to 3.4 min (bands at 320 k-points) on 16 vCPUs (AMD EPYC), summing to 8.3 min.", "BoltzTraP2, band interpolation and Boltzmann transport (80 atoms, 17 bands, 141 irreducible k-points): 4 s on 4 vCPUs (AMD EPYC).", "Together these used 2.2 vCPU-hours."]}}